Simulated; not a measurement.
{"material": "amorphous Sn₅₄Ga₂₃In₁₄Zn₉ oxide", "nominal_atomic_percent": {"Ga": 8.44, "In": 5.14, "O": 63.3, "Sn": 19.82, "Zn": 3.3}, "how_its_cells_were_made": "The learned potential PET-MAD-S 1.6 cooled 6 melts of about 101 atoms (starting temperature 3300 to 3700 K) at 73 to 82 K/ps, with its pressure corrected to DFT's, to 45% of their starting temperature, and then to 300 K in a few ps. VASP, in r²SCAN+rVV10 without spin, then relaxed each glass's atoms and volume at 0 K. Springs kept the hot anions from pairing. So fast a quench leaves more disorder than a real glass has, and the composition may really crystallise or unmix.", "cells": 6, "density": {"method": "The volume that VASP's r²SCAN+rVV10 gave after the learned potential's quench.", "known_error": "It was 4% from the measured density (root mean square) in 45 oxide glasses and dense films.", "g_per_cm3": 6.37}, "thermal_conductivity": {"method": "Calculated by the harmonic theory of Allen and Feldman, in r²SCAN+rVV10 without spin, by our plane-wave PAW DFT code. That relaxed each cell's atoms again at its volume, to 0.003 eV/Å, and found its force constants by perturbation theory, at 500 eV and Γ. They were interpolated to 4×4×4 wavevectors, with the long-ranged forces of the Born charges. A mode's diffusivity sums its couplings to the others by the heat flux, and we gave that sum's delta function a Gaussian's standard deviation of 1 to 1.1 meV, which is four spacings of the lower half of the modes. The modes have Bose–Einstein statistics, and the structure is frozen at every temperature. Anharmonicity, the long free paths of sound waves, any electrons' heat and a film's interfaces are left out.", "known_error": "It usually reads low, and it failed its check on films. For about 55 bulk oxide glasses at room temperature, it gave a median 0.8 of the measured value, and 0.65 to 1.1 for eight in ten. About a quarter of those were measured as diffusivities, which we multiplied by our own heat capacities. For 19 oxide and nitride films the median was 0.8 too, but that range was 0.5 to 1.6, and it predicted the changes between one laboratory's films no better than assuming none. In–Zn and In–Ga–Zn oxides read 0.45 to 0.75, and no oxide of Hf or Zr could be checked. Other temperatures are nearly unchecked, and the cold values can be much lower still, as Si₃N₄'s was at 100 K.", "numerical_tests": "In tests on three to fourteen oxide cells each, other k-points, a higher cutoff or HSE06 moved the value at 300 K by under 2%. Twice the atoms moved Al₂O₃'s by 2%, and SiO₂'s by −1 ± 8%. VASP's force constants, with our own sum, agreed within 3% in two cells.", "cautions": ["Some of these results are doubtful; see the notes after them."], "at_300_k_w_per_m_k": 0.842, "its_standard_error_over_the_cells": 0.009, "by_cell_at_300_k_w_per_m_k": {"1": 0.815, "2": 0.845, "3": 0.818, "4": 0.845, "5": 0.85, "6": 0.876}, "thermal_diffusivity_at_300_k_mm2_per_s": 0.332, "by_temperature_w_per_m_k": {"100 K": 0.455, "150 K": 0.608, "200 K": 0.715, "250 K": 0.789, "300 K": 0.842, "400 K": 0.906, "500 K": 0.942, "600 K": 0.963}, "notes_on_the_results": {"cautions": ["In cell 3, the Bragg reflections are near or over our limit for a glass, so there may be some crystalline order."]}}, "minimum_thermal_conductivity": {"method": "Cahill and Pohl's formula, for comparison, with the speeds of sound from Voigt's averages of VASP's r²SCAN+rVV10 elastic constants. For those a learned potential proposed how the ions follow a strain.", "known_error": "For about 75 oxides and nitrides, the value at 300 K was a median 1.0 times the measured one, and 0.7 to 1.6 for eight in ten. Such cells' Young's moduli average about a fifth under the measured ones, so the speeds are probably a tenth low.", "longitudinal_and_transverse_speeds_km_per_s": [5.4, 2.75], "at_300_k_w_per_m_k": 0.99, "at_high_temperature_w_per_m_k": 1.1}, "thermodynamics": {"method": "Our harmonic sums over the same r²SCAN+rVV10 modes of our DFT code, at constant volume.", "known_error": "They weren't checked against measurements. They leave out anharmonicity, expansion, the glass transition and the configurational entropy.", "heat_capacity_j_per_g_k": {"100 K": 0.168, "150 K": 0.25, "200 K": 0.314, "250 K": 0.362, "300 K": 0.397, "400 K": 0.443, "500 K": 0.468, "600 K": 0.484}, "vibrational_entropy_at_300_k_j_per_k_and_mole_of_atoms": 20.1, "zero_point_energy_mev_per_atom": 67.5}, "vibrations": {"method": "Our sums over the same harmonic r²SCAN+rVV10 modes and Allen–Feldman diffusivities of our DFT code, with the cells pooled. A participation ratio is 1 where all atoms share a mode's energy equally.", "known_error": "They weren't checked against measurements. In four cells of various glasses, VASP's wavenumbers agreed within about 5 cm⁻¹ (root mean square). So small a cell describes the lowest band poorly, and overstates a localised mode's participation ratio.", "columns": ["per cent of the modes", "their mean diffusivity in mm²/s", "per cent of the conductivity at 300 K", "their mean participation ratio at Γ", "per cent of the infrared intensity at Γ, by the Born charges of every cell"], "by_wavenumber_per_cm": {"0 to 50": [1.5, 0.961, 5.6, 0.15, 0.3], "50 to 100": [7.4, 0.515, 14.9, 0.27, 1.3], "100 to 150": [10.6, 0.436, 17.8, 0.32, 2.1], "150 to 200": [9.7, 0.407, 14.7, 0.39, 4.2], "200 to 250": [9.5, 0.344, 11.7, 0.41, 6.7], "250 to 300": [8.2, 0.268, 7.6, 0.39, 8.2], "300 to 350": [6.6, 0.22, 4.7, 0.35, 7.9], "350 to 400": [5.3, 0.196, 3.2, 0.24, 9.2], "400 to 450": [5.6, 0.229, 3.7, 0.25, 10.7], "450 to 500": [5.9, 0.263, 4.0, 0.25, 13.1], "500 to 550": [5.9, 0.263, 3.7, 0.26, 11.4], "550 to 600": [5.8, 0.237, 3.0, 0.25, 8.1], "600 to 650": [5.4, 0.225, 2.4, 0.22, 6.8], "650 to 700": [5.0, 0.205, 1.8, 0.19, 5.0], "700 to 750": [4.1, 0.135, 0.9, 0.15, 2.9], "750 to 800": [2.9, 0.061, 0.3, 0.07, 1.8], "800 to 850": [0.6, 0.017, 0.0, 0.03, 0.3], "850 to 900": [0.1, 0.013, 0.0, 0.01, 0.1]}}, "dielectric_response": {"method": "Perturbation theory in r²SCAN+rVV10 by our DFT code, on a shifted 2×2×2 mesh, with the ions' part from the harmonic modes at Γ. One soft mode can dominate that part in a cell, so these are medians over every cell.", "known_error": "These weren't themselves checked against measurements. In 356 oxide cells both constants were a median 2% above those of a method in VASP, whose static constant erred by about 25% against measured oxides. That one was 1.6 to 1.8 times too high for five of nine films with much La or Zr, and only 0.4 to 0.6 of the four highest measured constants, those of Nb₂O₅, SrTa₂O₆, LaLuO₃ and a bismuth borate.", "electronic_dielectric_constant": 4.24, "static_dielectric_constant": 16.6, "mean_born_charges_e": {"Ga": 3.12, "In": 3.35, "O": -2.08, "Sn": 4.05, "Zn": 2.23}}, "run_times": ["r²SCAN+rVV10 relaxation, perturbation theory with a field and Allen–Feldman sums in our DFT code, 6 runs (98 to 103 atoms): 590 to 781 s each on 16 vCPUs (AMD EPYC)."]}